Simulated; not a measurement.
{"formula": "Dy4CrGa12", "space_group": "Im-3m", "property": "magnetic moments under pressure", "method": {"name": "r²SCAN, from cells of slightly less and more volume with the shape and atoms relaxed, at 0 K", "program": "our DFT code", "known_error": "In our tests of r²SCAN on three strongly magnetic metals, the net moment's fall with pressure was within 12% of the measured one in two of them, but three times too small in YFe₂, and in 29 crystals whose d ln m/d ln V was 1 or more, another meta-GGA found no magnetic order in half, and typically differed by a factor of two in the rest; none of those tests used our PAW files with 4f in the core."}, "notes": ["The remaining notes are on the crystal's structure and ground state.", "Dy is calculated as trivalent, with its 4f electrons held in the core, so their moment and levels are left out. Its PAW file is pslibrary's, regenerated with an added f projector that was set by agreement with VASP.", "r²SCAN puts the magnetic metals Cr, Fe and Co too low in energy beside many of their compounds, so one that has been made can seem unstable, most of all where that element is among its competing phases.", "r²SCAN can give a metal moments that are too large, or that the real one lacks, and can choose the wrong order."], "caution": "The crystal's structure or ground state is in some doubt; see the notes after the results.", "values": {"log_moment_slope_with_log_volume": 1.12, "hydrostatic_bulk_modulus_GPa": 80.1}, "structure": {"cell": {"a": 8.586}, "sites": [["Dy", "8c", 0.25, 0.25, 0.25], ["Cr", "2a", 0, 0, 0], ["Ga", "12d", 0.25, 0, 0.5], ["Ga", "12e", 0.2991, 0, 0]], "relaxed_in": "r²SCAN", "starting_structure": "a measured one from the Crystallography Open Database"}, "ground_state": {"method": "r²SCAN", "program": "our DFT code", "energy_above_hull_meV_per_atom": 19, "magnetic_order_without_4f_moments": "ferromagnetic", "kind_of_order_is_decided_in_this_method": false}, "notes_on_the_results": {"notes": ["With 2% less and more volume (steps of 0.02 in ln V), and the shape and atoms relaxed, in the same magnetic order, the pressure changes by +1.68 and −1.53 GPa, which is a bulk modulus of 80.1 GPa.", "The integral of the spin density's size, which is 0.27 μB per atom, changes by −2.29% when squeezed and by +2.18% when stretched, so d ln m/d ln V is 1.12. The net moment changes by −0.087 and +0.090 μB per formula unit.", "The remaining notes are on the crystal's structure and ground state.", "The magnetic order is undecided, since the lowest states are too close to rank with confidence."]}, "run_times": {"this_property": ["Our DFT code, r²SCAN relaxation in a fixed cell, 3 runs (17 atoms, 7×7×7 k-mesh, spin-polarised, 3 steps): 25 to 31 s each on 16 vCPUs (AMD EPYC), summing to 86 s."]}}